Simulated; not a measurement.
{"formula": "NaNb2WO8", "space_group": "P-1", "property": "band gap", "method": {"name": "HSE06, without phonons or spin–orbit coupling", "program": "dft", "known_error": "In our one test on a magnet of a 4d or 5d metal HSE06's gap was about 2 eV wider than the measured one, and in 44 magnetic insulators of 3d metals it missed by 0.7 eV on average."}, "notes": ["Whether the gap is direct is judged in the zone of the magnetic cell, which is twice as large as the crystal's primitive cell and folds its bands.", "Spin–orbit coupling, which is left out, may change this gap.", "An atomic sphere holds only a third to three quarters of a 4d or 5d ion's spin.", "The remaining notes are on the crystal's structure and ground state.", "The crystal's structure is within 0.1 Å of space group C2/m.", "The gap in r²SCAN+U may be too narrow, but a U on Mo or W can also open a gap in a crystal that is really a metal.", "The magnetic orders were compared without spin–orbit coupling, which is strong on W, and can change which is lowest.", "r²SCAN+U can choose the wrong magnetic order, or give one to a crystal that really has none.", "A U can give moments to a compound with one d electron that really has none, as it does the metal SrVO₃, and VO₂, whose ions really pair.", "With a U, an order of the d orbitals can distort a crystal far more than it really does."], "caution": "Some of these results are doubtful; see the notes after them.", "structure": {"cell": {"a": 4.764, "b": 4.769, "c": 6.291, "alpha": 90.47, "beta": 90.52, "gamma": 91.74}, "sites": [["Na", "1a", 0, 0, 0], ["Nb", "2i", 0.4853, 0.5292, 0.7573], ["W", "1b", 0, 0, 0.5], ["O", "2i", 0.2061, 0.2055, 0.7096], ["O", "2i", 0.2143, 0.2082, 0.2807], ["O", "2i", 0.298, 0.6978, 0.5025], ["O", "2i", 0.3223, 0.6809, 0.0015]], "relaxed_in": "r²SCAN+U (U = 3 eV on W)", "starting_structure": "a calculated one from the Alexandria database"}, "values": {"band_gap_eV": 0.88, "gap_type": "indirect", "least_direct_gap_eV": 1.12, "band_gap_with_spin_orbit_eV": null, "sizes_of_the_largest_moments_within_atomic_spheres_μB": {"W": 0.35}}, "ground_state": {"method": "r²SCAN+U", "program": "dft", "energy_above_hull_meV_per_atom": 59, "band_gap_eV": 1.09, "band_gap_with_spin_orbit_eV": 1.09, "magnetic_order": "antiferromagnetic"}, "notes_on_the_results": {"notes": ["HSE06 can hold up moments and open a false gap in a compound of a 4d or 5d metal that is really a metal, as many ruthenates and molybdates are.", "HSE06 with spin–orbit coupling isn't set up here for magnets. The change that the coupling makes in r²SCAN+U would leave a gap of 0.87 eV, but what it does to this partly filled shell there needn't hold in HSE06.", "The remaining notes are on the crystal's structure and ground state.", "The crystal's relaxation began in space group C2/m with 12 atoms in the primitive cell, and didn't keep that symmetry."]}, "run_times": {"this_property": ["HSE06 single point with band energies, 2 runs (24 atoms, 30 k-points, bands at 8 k-points, spin-polarised): 1.7 to 1.8 min each on 16 vCPUs (Intel Xeon).", "PBEsol+U single point, 2 runs (24 atoms, 12 k-points, spin-polarised): 13 to 18 s each on 4 vCPUs (Intel Xeon).", "PBEsol+U search for the lowest filling of the orbitals (24 atoms, 12 k-points, spin-polarised, light settings): 85 s on 4 vCPUs (Intel Xeon).", "Together these used 63 vCPU-minutes."]}}